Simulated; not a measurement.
{"what": "the Si 2p XPS line, atom by atom", "series": ["the Si 2p line in this stack, by the atom's bonds and depth, with typical atoms of the commonest and the most unlike bondings", "the core lines of amorphous SiO₂ between electrodes, by the electrode", "the Si 2p line of Si in each bonding at an interface, from that of the amorphous SiO₂ there, by the stack"], "stack": "amorphous SiO₂ between Pt(111) electrodes", "model": "The clean cell has 189 atoms and an area of 101 Å², with sides of 10.0 and 10.0 Å. It repeats the electrode and the oxide with no vacuum, so it's a shorted capacitor with two interfaces, whose outer planes of metal are 21.1 Å apart. The electrode is 5 atomic planes of fcc Pt(111). It has r²SCAN's lattice. The oxide has its exact formula, with no further oxygen for the electrode. The learned potential PET-MAD melted the oxide and cooled it over 19 ps to its bulk's density, with springs that kept the electrode whole, the silica fully bonded and the layers from mixing. r²SCAN took the lowest of 2 such stacks, tried 28 local disturbances on it (none of the last round lowered it by over 0.06 eV), and relaxed its atoms and period. It is one model, and a real interface has many structures. A barrier comes from a straight line through the oxide's inner potentials, extended towards the metal, though in a glass they can bend. ", "method": "XPS binding energies by ΔSCF in VASP 6.6.1, with plane waves to 420 eV and PAW potentials, in the meta-GGA r²SCAN, the meta-GGA LAK and the GGA PBEsol, each self-consistent. A binding energy is the total energy with one core electron taken from one atom, less the ground state's, with the atoms held. The valence electrons relax about the hole. The hole is spherical and has no spin, and the other core electrons are frozen, so there are no multiplets, spin–orbit splittings, satellites or widths. The structures were relaxed beforehand in our DFT code's r²SCAN. The runs have the one k-point (¼, ¼, 0), 0.2 eV of Gaussian smearing and no spin. The electron goes to the Fermi level, so the cell stays neutral. The hole's periodic images are removed by this study's own model of a Gaussian charge between grounded plates, with the oxide's calculated optical permittivity. The metal's electrons screen the hole, partly on its own atom, whose gain is counted in the bands within about 1 eV of the Fermi level. Holes are made only in the metal and within about 5.5 Å of it, since in so small a cell a further one and its images can pull the oxide's conduction band down to the Fermi level. The PAW files are O, Pt_sv_GW and Si_GW. Where mixing didn't settle, a run went on by direct minimisation, and any error from FEXCP is that first try's.", "known_errors": "Against measurements, this study's HSE06 values (r²SCAN's at metals) were off on average by 0.32 eV (28.4%) in 55 shifts of atoms at interfaces or defects (with the right sign in 50 of the 51 of 0.3 eV or more), 0.33 eV (12.1%) in 16 shifts between layers (with the right sign in 16 of the 16 of 0.3 eV or more) and 0.42 eV (42% of a typical shift of 1 eV) in 38 lines counted from another element's or from a metal's Fermi level. Our marks are 25% with nine right signs in ten for each of the first two groups, and 0.5 eV for the third. By those, the first misses. Without GeO₂'s values, whose miss led us to change Ge's PAW file, the first group was 0.29 eV (26.6%) off, and the first misses. 49 more measured values have no calculated one. A measured peak's assignment to a bonding is itself often inferred, and some were measured on another shell, as Ga's and Ge's 3d. Of the shifts in the first two groups, Si's 36 were 0.20 eV (10.8%) off. As a test of the frozen core, HSE06's shifts between gas molecules were set against all-electron ΔSCF in PySCF: Si 2p was, on average over 5 shifts, 0.26 eV (12%) too large. The oxide's binding energies include this model's interface dipole, and are probably too high: against 18 measurements, such stacks' barriers for electrons in our DFT code's HSE06 were 0.8 eV off on average (25%) with oxidised interfaces and 1.3 eV (42%) with stoichiometric ones, mostly too low. In r²SCAN, in two stacks on Ru, a 4 × 4 mesh of k-points lowered the metal's line by 0.12 to 0.13 eV, which can be most of a metal atom's shift, and six of the oxide's by up to 0.06 eV (6% of a shift of 1 eV). In four stacks, twice the area moved eight of the oxide's lines by −0.07 to +0.12 eV. It raised most those whose hole draws part of an electron into the oxide, as happens where the barrier is low. ", "conventions": "A shift is positive where the binding energy is higher, and counts from a layer's mean line in the clean stack: Si 2p from that of the amorphous SiO₂. A mean line is that of the layer's regular inner atoms, with their mean initial state and the mean screening of up to three of them. In the oxide they are those 3 to 5.5 Å from the metal, which screens them more than it would a thick film, and so unevenly that this zero is uncertain by a few tenths of an eV. A shift's initial-state part is that of the core's Kohn–Sham level in the ground state, and its final-state part is the rest, which comes from how the hole is screened. Each binding energy is calculated as a difference from the same line in a gas, and put on an absolute scale by the measured Si 2p at 107.3 eV in SiH₄ (as given in Ozaki, arXiv:1607.05544, 2016). A shift uses no measured value. Bader charges are our DFT code's, in r²SCAN, without the hole. Atoms keep their numbers in the clean stack. A depth counts from the plane that divides two layers, which an interface's own atoms can lie on either side of.", "mean_lines": [{"line": "Si 2p", "layer": "amorphous SiO₂", "inner_atoms": 12, "of_which_a_hole_counts_in_the_mean": 3, "shift_eV": "the zero", "Si 2p binding energy from the Fermi level, eV": {"r²SCAN": 102.68, "LAK": 102.91, "PBEsol": 102.45}, "standard_deviation_of_their_initial_state_shifts_in_PBEsol_eV": 0.22, "part of the line that is screening by the other layers, in the continuum model, eV": -0.66}], "atoms_with_a_hole": [{"atom": "Si103", "place": "2.1 Å into the amorphous SiO₂ from the electrode's outer plane at interface 1", "bonds_angstrom": {"O108": 1.622, "O147": 1.629, "Pt71": 2.295, "Pt75": 2.328}, "bader_charge": 2.81, "Si 2p shift, eV": {"r²SCAN": -1.7, "LAK": -1.82, "PBEsol": -1.48}, "parts_of_PBEsol's_shift_eV": {"initial_state": -0.02, "final_state": -1.46}, "Si 2p binding energy from the Fermi level, eV": {"r²SCAN": 100.98, "LAK": 101.09, "PBEsol": 100.97}, "its_gain_of_electrons_with_the_hole_in_r²SCAN": 0.03}, {"atom": "Si109", "place": "3.0 Å into the amorphous SiO₂ from the electrode's outer plane at interface 1", "bonds_angstrom": {"O165": 1.619, "O126": 1.627, "O137": 1.629, "O147": 1.632}, "bader_charge": 3.35, "Si 2p shift, eV": {"r²SCAN": -0.42, "LAK": -0.47, "PBEsol": -0.36}, "parts_of_PBEsol's_shift_eV": {"initial_state": 0.07, "final_state": -0.43}, "Si 2p binding energy from the Fermi level, eV": {"r²SCAN": 102.25, "LAK": 102.44, "PBEsol": 102.08}, "its_gain_of_electrons_with_the_hole_in_r²SCAN": 0.01}, {"atom": "Si124", "place": "4.3 Å into the amorphous SiO₂ from the electrode's outer plane at interface 1", "bonds_angstrom": {"O164": 1.615, "O108": 1.618, "O148": 1.619, "O94": 1.621}, "bader_charge": 3.37, "Si 2p shift, eV": {"r²SCAN": 0.35, "LAK": 0.35, "PBEsol": 0.33}, "parts_of_PBEsol's_shift_eV": {"initial_state": 0.25, "final_state": 0.08}, "Si 2p binding energy from the Fermi level, eV": {"r²SCAN": 103.02, "LAK": 103.26, "PBEsol": 102.77}, "its_gain_of_electrons_with_the_hole_in_r²SCAN": 0.0}, {"atom": "Si99", "place": "5.0 Å into the amorphous SiO₂ from the electrode's outer plane at interface 1", "bonds_angstrom": {"O82": 1.593, "O141": 1.607, "O116": 1.66, "O98": 1.664}, "bader_charge": 3.33, "Si 2p shift, eV": {"r²SCAN": 0.19, "LAK": 0.18, "PBEsol": 0.17}, "parts_of_PBEsol's_shift_eV": {"initial_state": -0.18, "final_state": 0.35}, "Si 2p binding energy from the Fermi level, eV": {"r²SCAN": 102.87, "LAK": 103.09, "PBEsol": 102.61}, "its_gain_of_electrons_with_the_hole_in_r²SCAN": 0.0}], "agreement_of_the_functionals_on_those_shifts": {"margin": 0.1, "all methods": {"on_each_atom's_sign": {"agree": 4, "disagree": 0}, "on_each_pair's_order": {"agree": 6, "disagree": 0}}, "LAK against r²SCAN": {"on_each_atom's_sign": {"agree": 4, "disagree": 0}, "on_each_pair's_order": {"agree": 6, "disagree": 0}, "mean_difference": -0.045, "mean_absolute_difference_as_percent_of_the_mean_size": 6.8, "mean_absolute_difference_in_changes_between_atoms_as_percent_of_their_mean_size": 5.9}, "PBEsol against r²SCAN": {"on_each_atom's_sign": {"agree": 4, "disagree": 0}, "on_each_pair's_order": {"agree": 6, "disagree": 0}, "mean_difference": 0.06, "mean_absolute_difference_as_percent_of_the_mean_size": 12.0, "mean_absolute_difference_in_changes_between_atoms_as_percent_of_their_mean_size": 11.8}}, "PBEsol's initial-state shifts of all the Si atoms, with no hole": [{"layer": "amorphous SiO₂", "bonded_to": "four O", "atoms": 36, "mean_eV": -0.01, "range_eV": [-0.59, 0.27]}, {"layer": "amorphous SiO₂", "bonded_to": "two O and two Pt", "atoms": 2, "mean_eV": 0.0, "range_eV": [-0.02, 0.02]}], "median minutes for one hole on 32 CPUs, with each functional starting from the last one's orbitals": {"PBEsol": 13.1, "r²SCAN": 21.4, "LAK": 13.9}, "run_times": ["single points of the ground state in VASP, in PBEsol, then r²SCAN, then LAK (189 atoms): 2,884 s on 32 vCPUs (Intel Xeon).", "single points with a core hole in VASP, in PBEsol, then r²SCAN, then LAK, 4 runs (189 atoms): 1,983 to 5,027 s each on 32 vCPUs (AMD EPYC)."]}